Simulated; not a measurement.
{"formula": "C7H6S5", "space_group": "P-1", "property": "band gap under pressure", "method": {"name": "r²SCAN+rVV10, from cells of slightly less and more volume with the shape and atoms relaxed, at 0 K", "program": "dft", "known_error": "In our tests of r²SCAN on nine mostly stiff crystals without moments, the gap's dE/d ln V was on average 1.0 eV from the measured one and its dE/dP 7 meV per GPa, though a soft crystal's error per GPa can be many times that."}, "notes": ["Its molecules, chains or layers are only weakly bound to one another, so the modulus, and any slope per GPa, is rough."], "caution": "Some of these results are doubtful; see the notes after them.", "structure": {"cell": {"a": 6.812, "b": 7.021, "c": 10.442, "alpha": 86.42, "beta": 83.53, "gamma": 72.87}, "sites": [["C", "2i", 0.1559, 0.4474, 0.2248], ["C", "2i", 0.2205, 0.225, 0.2337], ["C", "2i", 0.2343, 0.125, 0.348], ["C", "2i", 0.227, 0.0311, 0.5908], ["C", "2i", 0.2715, 0.1214, 0.1086], ["C", "2i", 0.2786, 0.7611, 0.7746], ["C", "2i", 0.2901, 0.8552, 0.5299], ["H", "2i", 0.0276, 0.5015, 0.1645], ["H", "2i", 0.1088, 0.5165, 0.3185], ["H", "2i", 0.1352, 0.1618, 0.0545], ["H", "2i", 0.2833, 0.5005, 0.1781], ["H", "2i", 0.3246, 0.9592, 0.119], ["H", "2i", 0.3911, 0.172, 0.0493], ["S", "2i", 0.1752, 0.2489, 0.4968], ["S", "2i", 0.2031, 0.0203, 0.7574], ["S", "2i", 0.2924, 0.6383, 0.9144], ["S", "2i", 0.3146, 0.8603, 0.3627], ["S", "2i", 0.3382, 0.6421, 0.6276]], "relaxed_in": "r²SCAN+rVV10", "starting_structure": "a measured one from the Crystallography Open Database"}, "values": {"gap_slope_with_pressure_meV_per_GPa": -111, "gap_slope_with_log_volume_eV": 1.24, "least_direct_gap_slope_with_log_volume_eV": 0.83, "hydrostatic_bulk_modulus_GPa": 11.2}, "ground_state": {"method": "r²SCAN+rVV10", "program": "dft", "energy_above_hull_meV_per_atom": 206, "band_gap_eV": 1.5, "magnetic_order": "none"}, "notes_on_the_results": {"notes": ["With 2% less and more volume (steps of 0.02 in ln V), and the shape and atoms relaxed, the pressure changes by +0.24 and −0.21 GPa, which is a bulk modulus of 11.2 GPa. Each 1% of volume changes a by 0.36%, b by 0.33% and c by 0.34%, and the angles too.", "The r²SCAN+rVV10 gap changes by −25 meV when squeezed and by +24 meV when stretched, so dE/d ln V is 1.24 eV and dE/dP is −110.7 meV per GPa.", "The least direct gap changes by −17 meV when squeezed and by +16 meV when stretched, so its dE/d ln V is 0.83 eV and its dE/dP is −73.7 meV per GPa.", "A slope of under 1 eV in the volume is within the method's error, so even its sign is unsure.", "The remaining notes are on the crystal's structure and ground state.", "Its volume ends 6% smaller than in the measured structure from which it began. The calculation leaves out thermal and zero-point expansion.", "In our tests on crystals of molecules, so narrow a gap in r²SCAN+rVV10 was typically 25 to 40% narrower than HSE06's, which may itself be too narrow."]}, "run_times": {"this_property": ["r²SCAN+rVV10 relaxation in a fixed cell, 11 runs (36 atoms, 90 k-points): from 17 s (1 step) to 2.5 min (9 steps) on 16 vCPUs, summing to 9.1 min.", "r²SCAN+rVV10 single point with band energies, 3 runs (36 atoms, 24 k-points): from 8 s (bands at 48 k-points) to 27 s (bands at 44 k-points) on 16 vCPUs, summing to 43 s.", "Together these used 2.6 vCPU-hours."]}}